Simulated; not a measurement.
{"material": "amorphous GeSiO₄ on Si", "family": "amorphous insulators on silicon, germanium and other cubic channels", "design": {"channel": "Si", "host": "Ge", "guest": "Si", "share": 0.5, "nitrogen": 0}, "what": "one cell of amorphous GeSiO₄", "formula": "Ge19O76Si19", "method": "Quenched from the melt with the learned potential PET-MAD, which also gave the vibrations, and relaxed with its cell in r²SCAN (our DFT code). The gap with vibrations is from one snapshot, so its difference from the gap at rest is noisy. A gap is at Γ. It passes over one filled level for every 20 anions, and up to as many empty ones that are spread over fewer than ten atoms. The optical permittivity is from r²SCAN in VASP.", "check_against_measurements": {"summary": "This method failed its check, against internal photoemission from one group on 12 channels and photoemission from seven groups on silicon. Between channels, a change in the insulator's conduction edge over the channel's valence edge was 0.68 eV off (root mean square), where 0.5 was allowed and predicting no change gives 0.70. A change of insulator was 0.69 eV off for electrons, against 0.64, and 0.87 for holes, against 0.92. Without silica, both were about twice as far off as predicting no change. Against internal photoemission, the conduction edges of insulators other than silica lay 0.5 eV too low on silicon, on average, and 0.5 eV too high on germanium. Barriers for holes were 0.7 eV too high on average, and Al₂O₃'s and HfO₂'s on silicon 0.9 to 2.3 eV too high. Nine of the alloy channels weren't compared, SiGe among them. The channel's gap, which the barrier for electrons subtracts, is unchecked, as are the density, the permittivity and the bonds.", "properties": {}}, "caveats": ["By our own rule, a cell is partly crystallised if its cations' strongest Bragg peak is over half a perfect crystal's. Glassy ones have 0.15 to 0.4 of it, and some lie between.", "The hybrid's gaps of these glasses can miss those of real films by about 2 eV either way. Silica's is 9.9 eV against a measured 8.9 (Afanas'ev and Stesmans, 2000)."], "quench_ps": 14.1, "partly_crystallised": false, "density_g_cm3": 2.921, "optical_permittivity_zz": 2.308, "gap_ev": {"r2scan": 4.783, "hse06": 6.017, "dielectric_dependent_pbe0": 8.794, "dielectric_dependent_pbe0_with_vibrations": 8.589}, "cations": {"Ge": {"anions_around": 4.0, "median_bond_angstrom": 1.746}, "Si": {"anions_around": 4.0, "median_bond_angstrom": 1.624}}, "largest_force_left_ev_angstrom": 0.037, "structure_from_learned_potential": {"lattice_angstrom": [[12.07, 0.0, 0.0], [0.0, 12.07, 0.0], [0.0, 0.0, 12.07]], "sites_fractional": [["O", 0.5685, 0.3293, 0.5695], ["O", 0.3936, 0.174, 0.1441], ["O", 0.8884, 0.3593, 0.7538], ["Si", 0.7705, 0.8249, 0.1806], ["Ge", 0.1963, 0.229, 0.8529], ["O", 0.2744, 0.914, 0.517], ["O", 0.4128, 0.0886, 0.6312], ["Si", 0.9182, 0.8758, 0.8676], ["Ge", 0.3726, 0.5851, 0.2138], ["O", 0.9605, 0.3294, 0.4217], ["Ge", 0.1532, 0.5519, 0.9485], ["O", 0.1341, 0.685, 0.0031], ["O", 0.0483, 0.5108, 0.8582], ["Ge", 0.8552, 0.5683, 0.5502], ["Ge", 0.2875, 0.1587, 0.6156], ["Ge", 0.6819, 0.8083, 0.9282], ["Si", 0.7661, 0.0479, 0.5169], ["O", 0.1788, 0.8215, 0.1855], ["Ge", 0.5377, 0.5749, 0.3954], ["O", 0.2825, 0.5642, 0.883], ["O", 0.7319, 0.2765, 0.3992], ["O", 0.5708, 0.4353, 0.3741], ["Si", 0.4913, 0.4325, 0.0539], ["Si", 0.9568, 0.9826, 0.0886], ["O", 0.9775, 0.5333, 0.4771], ["O", 0.7116, 0.103, 0.6253], ["O", 0.4485, 0.6336, 0.7416], ["Ge", 0.6613, 0.378, 0.4711], ["O", 0.8612, 0.5873, 0.6964], ["Si", 0.7792, 0.3282, 0.8248], ["O", 0.4661, 0.9669, 0.0943], ["O", 0.8478, 0.4897, 0.3134], ["O", 0.7929, 0.3762, 0.9493], ["O", 0.3002, 0.8501, 0.9722], ["O", 0.5393, 0.8321, 0.9136], ["Si", 0.1645, 0.4315, 0.1888], ["Si", 0.3075, 0.2578, 0.0853], ["O", 0.5016, 0.5252, 0.9562], ["O", 0.651, 0.6346, 0.3267], ["O", 0.7858, 0.9059, 0.8867], ["O", 0.0714, 0.0067, 0.1534], ["O", 0.3816, 0.358, 0.033], ["O", 0.099, 0.3976, 0.6595], ["Ge", 0.7614, 0.5838, 0.2462], ["O", 0.1318, 0.9615, 0.3572], ["O", 0.6019, 0.3579, 0.0547], ["O", 0.6787, 0.3993, 0.7697], ["O", 0.4931, 0.0371, 0.2901], ["O", 0.896, 0.1516, 0.279], ["O", 0.7149, 0.6828, 0.8585], ["Si", 0.8427, 0.8038, 0.5691], ["Si", 0.1734, 0.9943, 0.4798], ["O", 0.3526, 0.6823, 0.1107], ["O", 0.8775, 0.1213, 0.4989], ["O", 0.7019, 0.7952, 0.0697], ["O", 0.7497, 0.4715, 0.5364], ["O", 0.4438, 0.4133, 0.7606], ["O", 0.8728, 0.9098, 0.1636], ["O", 0.2527, 0.3577, 0.8128], ["Ge", 0.4521, 0.0053, 0.7432], ["Ge", 0.0258, 0.3856, 0.786], ["O", 0.9826, 0.9338, 0.7637], ["Ge", 0.8139, 0.1631, 0.1613], ["O", 0.7516, 0.1938, 0.8186], ["O", 0.9854, 0.9152, 0.9764], ["O", 0.3104, 0.2983, 0.591], ["O", 0.5513, 0.2077, 0.7554], ["O", 0.7774, 0.7868, 0.685], ["O", 0.2164, 0.1351, 0.7432], ["O", 0.9223, 0.7423, 0.8438], ["O", 0.8158, 0.6965, 0.4924], ["O", 0.7365, 0.5154, 0.1197], ["Ge", 0.4302, 0.9143, 0.9658], ["Si", 0.6585, 0.1255, 0.7451], ["Si", 0.1665, 0.9491, 0.2281], ["Si", 0.0531, 0.8863, 0.6589], ["O", 0.2201, 0.3081, 0.1766], ["O", 0.6774, 0.0581, 0.4175], ["Ge", 0.4177, 0.534, 0.8409], ["Si", 0.409, 0.0474, 0.1858], ["O", 0.5971, 0.0069, 0.7696], ["Ge", 0.5592, 0.3448, 0.7117], ["O", 0.0562, 0.2642, 0.8626], ["Ge", 0.6363, 0.0157, 0.2869], ["O", 0.6835, 0.88, 0.2681], ["O", 0.6852, 0.0987, 0.1776], ["O", 0.803, 0.9198, 0.5205], ["Ge", 0.2451, 0.3988, 0.6709], ["O", 0.4784, 0.4966, 0.1706], ["O", 0.3018, 0.5198, 0.6208], ["Ge", 0.2386, 0.7614, 0.0679], ["O", 0.3328, 0.7204, 0.5762], ["O", 0.403, 0.0268, 0.8779], ["O", 0.1737, 0.8332, 0.6904], ["O", 0.3938, 0.878, 0.7052], ["O", 0.0744, 0.9839, 0.5697], ["O", 0.8268, 0.7098, 0.2227], ["O", 0.975, 0.7971, 0.5947], ["Si", 0.3995, 0.6131, 0.6165], ["O", 0.2445, 0.1942, 0.9839], ["O", 0.2856, 0.0076, 0.2165], ["O", 0.894, 0.099, 0.0592], ["Si", 0.9652, 0.4523, 0.368], ["Si", 0.7321, 0.3908, 0.0681], ["Ge", 0.8677, 0.2242, 0.4002], ["O", 0.0589, 0.4445, 0.2715], ["O", 0.42, 0.6364, 0.3388], ["O", 0.2516, 0.5161, 0.2444], ["Si", 0.2936, 0.8374, 0.6253], ["O", 0.7945, 0.3045, 0.1485], ["O", 0.5069, 0.5885, 0.5376], ["O", 0.2196, 0.12, 0.4936], ["O", 0.1362, 0.4631, 0.0615], ["Si", 0.8189, 0.6916, 0.7715]]}, "structure_after_r2scan": {"lattice_angstrom": [[11.763, 0.136, 0.252], [0.136, 12.394, -0.428], [0.252, -0.428, 12.225]], "sites_fractional": [["O", 0.5807, 0.3302, 0.5734], ["O", 0.3966, 0.1744, 0.1352], ["O", 0.8918, 0.3589, 0.7472], ["Si", 0.7615, 0.8164, 0.1764], ["Ge", 0.198, 0.2384, 0.8575], ["O", 0.2739, 0.9015, 0.5159], ["O", 0.4225, 0.0768, 0.6378], ["Si", 0.92, 0.878, 0.8692], ["Ge", 0.3715, 0.5885, 0.2141], ["O", 0.9568, 0.3293, 0.4105], ["Ge", 0.147, 0.5498, 0.9565], ["O", 0.13, 0.6768, 0.0299], ["O", 0.0433, 0.5147, 0.8634], ["Ge", 0.8536, 0.5758, 0.5407], ["Ge", 0.3009, 0.1555, 0.6226], ["Ge", 0.6814, 0.8061, 0.931], ["Si", 0.7656, 0.0475, 0.5102], ["O", 0.1896, 0.8268, 0.1978], ["Ge", 0.5289, 0.5717, 0.3999], ["O", 0.2802, 0.5687, 0.8926], ["O", 0.7294, 0.2789, 0.3944], ["O", 0.5625, 0.4334, 0.3797], ["Si", 0.495, 0.432, 0.0464], ["Si", 0.9545, 0.9691, 0.0908], ["O", 0.98, 0.5289, 0.4706], ["O", 0.7058, 0.1013, 0.6213], ["O", 0.4426, 0.6362, 0.7495], ["Ge", 0.6599, 0.3853, 0.4699], ["O", 0.8663, 0.5951, 0.6833], ["Si", 0.7839, 0.3264, 0.8235], ["O", 0.4613, 0.9677, 0.089], ["O", 0.8413, 0.4924, 0.317], ["O", 0.8094, 0.3685, 0.9481], ["O", 0.2973, 0.8351, 0.9777], ["O", 0.5392, 0.833, 0.9067], ["Si", 0.1636, 0.4352, 0.1791], ["Si", 0.3151, 0.2596, 0.0797], ["O", 0.5028, 0.5223, 0.9555], ["O", 0.6419, 0.6297, 0.3296], ["O", 0.7844, 0.9039, 0.9013], ["O", 0.0623, 0.9945, 0.1642], ["O", 0.3899, 0.3528, 0.0255], ["O", 0.1114, 0.3898, 0.6659], ["Ge", 0.7596, 0.5818, 0.2466], ["O", 0.1344, 0.9683, 0.3659], ["O", 0.6089, 0.3582, 0.0427], ["O", 0.6784, 0.3982, 0.7825], ["O", 0.4838, 0.0463, 0.286], ["O", 0.8962, 0.1503, 0.2713], ["O", 0.7193, 0.6871, 0.8492], ["Si", 0.8457, 0.8109, 0.5656], ["Si", 0.1797, 0.9927, 0.4875], ["O", 0.3634, 0.6858, 0.1193], ["O", 0.8753, 0.1229, 0.4882], ["O", 0.6942, 0.781, 0.0673], ["O", 0.7413, 0.4868, 0.5315], ["O", 0.4439, 0.4231, 0.7556], ["O", 0.8656, 0.8968, 0.1567], ["O", 0.2575, 0.3611, 0.821], ["Ge", 0.4533, 0.997, 0.7457], ["Ge", 0.0276, 0.3885, 0.7883], ["O", 0.9726, 0.9443, 0.7692], ["Ge", 0.811, 0.1582, 0.1595], ["O", 0.7526, 0.197, 0.8112], ["O", 0.9942, 0.9046, 0.9755], ["O", 0.3312, 0.2891, 0.6014], ["O", 0.5461, 0.2161, 0.7544], ["O", 0.7788, 0.7935, 0.6818], ["O", 0.2218, 0.1413, 0.747], ["O", 0.93, 0.7499, 0.8283], ["O", 0.8233, 0.7019, 0.4879], ["O", 0.7451, 0.5052, 0.1222], ["Ge", 0.4215, 0.9089, 0.9643], ["Si", 0.6546, 0.1308, 0.7435], ["Si", 0.1649, 0.9534, 0.2354], ["Si", 0.0514, 0.9, 0.6624], ["O", 0.2286, 0.318, 0.1743], ["O", 0.6763, 0.0555, 0.4141], ["Ge", 0.4191, 0.5402, 0.8451], ["Si", 0.4041, 0.055, 0.1813], ["O", 0.5972, 0.0184, 0.7778], ["Ge", 0.5637, 0.3462, 0.7138], ["O", 0.0542, 0.2767, 0.8677], ["Ge", 0.6298, 0.0173, 0.2852], ["O", 0.6693, 0.8807, 0.2619], ["O", 0.6813, 0.0963, 0.1813], ["O", 0.8045, 0.9222, 0.518], ["Ge", 0.2605, 0.3946, 0.6803], ["O", 0.4785, 0.4956, 0.1664], ["O", 0.3029, 0.5139, 0.6268], ["Ge", 0.2423, 0.7551, 0.0782], ["O", 0.3179, 0.7114, 0.5893], ["O", 0.3866, 0.0097, 0.877], ["O", 0.1734, 0.8517, 0.6975], ["O", 0.4055, 0.8727, 0.6911], ["O", 0.0764, 0.994, 0.5799], ["O", 0.8167, 0.706, 0.2192], ["O", 0.9806, 0.8109, 0.5905], ["Si", 0.3931, 0.612, 0.6265], ["O", 0.2462, 0.1995, 0.9812], ["O", 0.2754, 0.024, 0.2124], ["O", 0.8924, 0.0813, 0.0595], ["Si", 0.961, 0.4479, 0.362], ["Si", 0.7407, 0.3831, 0.0657], ["Ge", 0.8665, 0.2223, 0.3957], ["O", 0.0536, 0.4409, 0.2618], ["O", 0.4069, 0.6266, 0.347], ["O", 0.2398, 0.5319, 0.2276], ["Si", 0.2937, 0.8365, 0.625], ["O", 0.7926, 0.2945, 0.1414], ["O", 0.5041, 0.5932, 0.5421], ["O", 0.2365, 0.1105, 0.5027], ["O", 0.1345, 0.4527, 0.0529], ["Si", 0.8238, 0.7008, 0.7603]]}, "run_times": ["r²SCAN and HSE06 on the channel's crystal in our DFT code (8 atoms): 26 s on 16 vCPUs (Intel Xeon).", "melt, quench and vibrations of the glass with PET-MAD, 6 runs (114 atoms): 1,034 to 2,218 s each on 4 vCPUs (AMD EPYC, Intel Xeon).", "r²SCAN relaxation of the glass in our DFT code, 6 runs (114 atoms): 96 to 491 s each on 16 vCPUs (AMD EPYC).", "levels of the glass in our DFT code, once with HSE06 and twice with dielectric-dependent PBE0, 6 runs (114 atoms): 272 to 315 s each on 16 vCPUs (AMD EPYC).", "melt and quench of the insulator on the channel with PET-MAD, 10 runs (230 atoms): 519 to 1,600 s each on 16 vCPUs (AMD EPYC, Intel Xeon).", "r²SCAN relaxation of the stack in our DFT code, 10 runs (230 atoms): 78 to 550 s each on 16 vCPUs (AMD EPYC, Intel Xeon)."]}